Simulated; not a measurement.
{"step": "cyclo[C(CH3)CH(O)CHCHCH]* + O* → cyclo[C(CH3)CH(O)CHCCH]* + OH*", "face": "Ir(100)", "about": "Part of a network of reactions for the thermal atomic layer deposition of Ir on itself. The slab was cut from the crystal at rev-vdW-DF2's lattice (a = 3.859 Å), and is 7.7 Å thick, with its lowest 60% of atoms held. In rev-vdW-DF2 its surface energy is 22% above that of the lowest face that was tried, (111). In rev-vdW-DF2's tests of this slab with Cl, CO and an adatom, a finer k-mesh than the energies' moved an energy of adsorption by up to 0.009 eV (0.5%), a wider cell (where the site was the same) by 0.02 eV (0.9%), and more held layers by 0.06 eV (3.3%), where the percentages are of those energies' mean size. This face is as it was cut. A real clean Ir(100) takes on a denser, nearly hexagonal top layer, which many adsorbates undo, and which wasn't calculated.", "method": "Plane-wave PAW DFT in our DFT code. rev-vdW-DF2 made the structures and vibrations, from starts that learned potentials proposed, and r²SCAN+rVV10, optB88-vdW and RPBE are single points on those structures. optB88-vdW is close kin to rev-vdW-DF2, so their agreement shows little, and RPBE has no dispersion, so it binds large fragments too weakly. A star marks what is adsorbed. Each fragment is alone in its cell on a clean face, where a film that grows is crowded and rough. Energies are electronic, with no zero-point energy unless they say so. The slab is Ir80, with its lowest 48 atoms held, in a cell of 1.19 nm² by 25 Å, with a dipole correction. Its k-mesh is 2×2 shifted for structures and 3×3 shifted for energies, which are extrapolated from a Gaussian smearing of 0.2 eV. Each energy had a search for lower electronic states. rev-vdW-DF2's also tested for a magnet, and the other methods have spin only where it found one. Wavenumbers are with the slab held still, so by the reduced mass the stretch of a bond to one of its atoms is too low, by up to about half where that atom is much the lighter. Reactants and products are each at their lowest found, and apart, from runs that aren't among those timed here. Atoms count as bonded within 1.22 times the sum of their covalent radii plus 0.1 Å, and hollows of different stacking aren't told apart.", "search": "The learned potential PET-MAD began 18 scans and 40 guesses with the bonds half made, and refined the lowest, which it also tried at 24 other places. Another learned potential climbed from 32 copies of the lowest tops. DFT tried 2 of the lowest paths, and a lower one may exist. Moves between sites and conformers are taken to be faster than the step. One calculator jumped between all these structures, which is the likely cause of any warning on its trajectory's energy.", "known_errors": ["Against 15 barriers of small molecules on Ru, Rh, Ir and NiAl, derived from measurements (three are those of functionals that match molecular beams, one of them RPBE), the mean absolute error was 0.41 eV (46% of the mean size) in rev-vdW-DF2, 0.50 (55%) in r²SCAN+rVV10, 0.35 (39%) in optB88-vdW and 0.16 (18%) in RPBE. On average rev-vdW-DF2 put the 7 from the gas 0.56 eV (77%) too low, the 5 splittings on the surface 0.29 eV (31%) too low and the 3 recombinations 0.28 eV (22%) too high. In rev-vdW-DF2, 29 differences between them of over 0.2 eV (0.87 on average) were 58% off, and 86% had the right sign. So rev-vdW-DF2 missed our pass mark (0.2 eV and 25%, with differences under 50% off and 85% right in sign). RPBE met it. Trends between faces are barely tested. No measured case had a halogen, a precursor or a large ligand, or was on Mo or a silicide.", "A random 162 steps were searched again on PET-MAD alone, about three times as hard and from another seed. In rev-vdW-DF2 its top was over 0.1 eV lower (about 14% of a typical barrier) in 24, and that much higher in 11. Only 10 of the lower ones were converged saddles that lead to the products, and those were at most 0.5 eV lower.", "As a test of the program alone, VASP made r²SCAN+rVV10 single points on the same structures for 1099 steps of smaller fragments without spin. Its barriers differed from our DFT code's by a mean 0.004 eV (0.6% of their mean size), and by at most 0.03."], "outcome": "The top is a saddle that was converged on DFT's forces, with a negative curvature along its mode. DFT relaxations from its two sides gave the structures before and after it. Those could stop at 0.05 eV/Å, so either may be a shelf and no true minimum.", "top_above_the_reactants_eV": {"rev-vdW-DF2": 1.24, "r²SCAN+rVV10": 1.34, "optB88-vdW": 1.28, "RPBE": 1.2, "range": "0.14 eV, 11% of their mean size (0.10 eV without RPBE)"}, "reaction_energy_eV": {"rev-vdW-DF2": 0.24, "r²SCAN+rVV10": 0.19, "optB88-vdW": 0.33, "RPBE": 0.28, "range": "0.14 eV, 54% of their mean size (0.14 eV without RPBE)", "signs": "agree"}, "rates": {"about": "By transition-state theory, at kT/h over the highest in free energy of the top and the two sides, with no tunnelling, diffusion or count of equivalent paths. Where two fragments meet, a constant is per site, and is to be multiplied by both coverages. The adsorbate's atoms vibrate harmonically on a rigid slab, with imaginary modes and those under 50 cm⁻¹ raised to that, which understates the entropy of what is loosely bound.", "°C": [200, 300, 400], "forward": {"rev-vdW-DF2_zero_point_change_to_the_top_eV": -0.12, "rev-vdW-DF2_prefactor_over_the_top_at_300_°C_per_s": "4.1e+12", "log10_rate_constant_per_s": {"rev-vdW-DF2": [0.7, 2.8, 4.3], "r²SCAN+rVV10": [-0.4, 1.9, 3.5], "optB88-vdW": [0.2, 2.4, 4.0], "RPBE": [1.1, 3.1, 4.6], "range": [1.5, 1.2, 1.1], "range_without_RPBE": [1.1, 0.9, 0.8]}}, "backward": {"rev-vdW-DF2_zero_point_change_to_the_top_eV": -0.07, "rev-vdW-DF2_prefactor_over_the_top_at_300_°C_per_s": "3.9e+12", "log10_rate_constant_per_s": {"rev-vdW-DF2": [2.7, 4.4, 5.6], "r²SCAN+rVV10": [1.1, 3.1, 4.5], "optB88-vdW": [3.2, 4.9, 6.0], "RPBE": [3.6, 5.2, 6.3], "range": [2.5, 2.1, 1.8], "range_without_RPBE": [2.1, 1.8, 1.5]}}}, "in_rev-vdW-DF2": {"apart": {"cyclo[C(CH3)CH(O)CHCHCH]*": "C to 1 Ir (×4); O to 2 Ir", "O*": "O to 2 Ir", "cyclo[C(CH3)CH(O)CHCCH]*": "C to 1 Ir (×2); C to 2 Ir (×2); O to 2 Ir", "OH*": "O to 2 Ir"}, "along_the_path": {"before": {"eV_against_the_top_on_the_structures_mesh": -1.15, "parting_C8–H9_Å": 1.09, "forming_H9–O15_Å": 2.25, "bonded": "C to 1 Ir (×4); O to 1 Ir; O to 2 Ir"}, "top": {"eV_against_the_top_on_the_structures_mesh": 0.0, "parting_C8–H9_Å": 1.61, "forming_H9–O15_Å": 1.07, "bonded": "C to 1 Ir (×4); O to 1 Ir; O to 2 Ir"}, "after": {"eV_against_the_top_on_the_structures_mesh": -0.02, "parting_C8–H9_Å": 1.91, "forming_H9–O15_Å": 1.0, "bonded": "C to 1 Ir (×4); O to 1 Ir; O to 2 Ir"}}, "at_the_top": {"bonds_to_the_slab_Å": {"C5–Ir(s)": [2.17], "C6–Ir(s)": [2.24], "C8–Ir(s)": [2.09], "C10–Ir(s)": [2.13], "O14–Ir(s)": [1.96], "O15–Ir(s)": [2.06, 2.07]}, "own_bonds_Å": {"C1–C5": 1.52, "C5–C6": 1.49, "C6–C8": 1.44, "C8–C10": 1.47, "C5–C12": 1.57, "C10–C12": 1.56, "C12–O14": 1.39}, "bader_charge_e": -1.12, "bader_charges_e": {"C1": 0.02, "C5": -0.09, "C6": -0.11, "C8": -0.26, "C10": -0.13, "C12": 0.56, "O14": -0.93, "O15": -0.92}, "work_function_eV": {"clean": 5.81, "with_it": 5.13}, "d_band_centre_of_the_bonded_atoms_when_clean_eV": -2.02, "largest_move_of_a_slab_atom_Å": 0.12, "wavenumbers_cm-1": "202i 112 147 187 219 241 259 329 344 399 427 431 460 497 543 569 627 682 774 806 871 897 929 938 995 1005 1056 1079 1099 1140 1153 1180 1224 1255 1267 1351 1419 1423 1792 2832 2901 2976 2982 3005 3060", "structure_Å": "C1 0.00 0.00 3.08; H2 0.50 -0.97 2.97; H3 -1.07 -0.14 2.85; H4 0.09 0.31 4.14; C5 0.63 1.04 2.17; C6 0.04 2.40 2.14; H7 -0.98 2.58 2.49; C8 1.05 3.41 2.00; H9 1.34 4.99 1.95; C10 2.39 2.82 2.06; H11 3.17 3.32 2.66; C12 2.13 1.34 2.50; H13 2.23 1.31 3.61; O14 3.05 0.43 1.99; O15 1.56 5.97 1.57; Ir(s) 0.25 0.55 0.10; Ir(s) 0.18 3.31 0.10; Ir(s) 2.98 3.21 0.05; Ir(s) 3.02 0.49 0.03; Ir(s) 0.16 6.07 0.05; Ir(s) 3.01 5.99 0.09"}}, "run_times": ["a search for a fragment's poses with the learned potential PET-MAD (94 atoms): 668 s on 16 vCPUs (AMD EPYC).", "a search for a step's saddles with the learned potential PET-MAD (95 atoms): 1,251 s on 16 vCPUs (Intel Xeon).", "rev-vdW-DF2 search for a saddle and its ends in our DFT code, with the learned potential PET-MAD choosing the steps (95 atoms): 2,224 s on 16 vCPUs (Intel Xeon).", "rev-vdW-DF2 relaxation of a slab in our DFT code (80 atoms): 58 s on 16 vCPUs (Intel Xeon).", "rev-vdW-DF2 single point on a slab in our DFT code, with a search for lower electronic states, 3 runs (80 to 95 atoms): 29 to 1,277 s each on 16 vCPUs (AMD EPYC, Intel Xeon).", "r²SCAN+rVV10 single point on a slab in our DFT code, with a search for lower electronic states, 2 runs (80 to 95 atoms): 193 to 508 s each on 16 vCPUs (AMD EPYC, Intel Xeon).", "optB88-vdW single point on a slab in our DFT code, with a search for lower electronic states, 2 runs (80 to 95 atoms): 49 to 143 s each on 16 vCPUs (AMD EPYC, Intel Xeon).", "RPBE single point on a slab in our DFT code, with a search for lower electronic states, 2 runs (80 to 95 atoms): 56 to 97 s each on 16 vCPUs (AMD EPYC, Intel Xeon).", "searches for saddles and their ends with a learned potential, and not DFT (95 atoms): 12 s on one shared H100.", "rev-vdW-DF2 force constants of an adsorbate by finite differences in our DFT code, 3 runs (95 atoms): 692 to 980 s each on 16 vCPUs (AMD EPYC, Intel Xeon)."]}